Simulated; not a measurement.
{"material": "amorphous Ga₀.₈Nd₀.₂O₁.₅ on monolayer WSe₂", "family": "amorphous insulators on monolayer channels", "design": {"channel": "WSe2", "host": "Ga", "guest": "Nd", "share": 0.2, "nitrogen": 0}, "what": "band alignment of amorphous Ga₀.₈Nd₀.₂O₁.₅ and monolayer WSe₂, as the mean of 16 stacks", "method": "A stack is periodic, with one perfect trigonal prismatic sheet of 12 formula units between the two faces of a film of the insulator. The film was melted and quenched alone by the learned potential PET-MAD, with every mass set to 25 u, and four hydrogens on each face, which extra anions balance (two H₂O in an oxide). Restraints kept it within 21 Å, the anions apart, and each hydrogen on an anion near its face. That potential, with D3's dispersion, laid the sheet on the film and set the stack's height. Then r²SCAN+rVV10 relaxed its atoms for up to about eight steps at Γ, and r²SCAN at one other k-point lined up the sheet and the film's middle by the potentials at their atoms. The insulator's edges are medians over 6 cells of the glass alone, which PET-MAD quenched and r²SCAN relaxed. They are from PBE0 with 1/ε∞ of exact exchange, in one snapshot of PET-MAD's zero-point and 300 K vibrations. The sheet is cut from the 2H crystal, as r²SCAN+rVV10 relaxes that. Its edges are the free sheet's in HSE06, each moved as spin–orbit coupling moves r²SCAN's. The code is our DFT code, but for the crystal, the spin–orbit shifts and the glass's ε∞, which are VASP's. The optical permittivity is from r²SCAN in VASP.", "check_against_measurements": {"summary": "This method failed its check, against 20 barriers for holes by photoemission on MoS₂ and WS₂ of one or more layers. A change of insulator was 1.31 eV off (root mean square), where 0.5 was allowed and predicting no change gives 1.28. The values were 1.0 eV off, and the worst, one each of TiO₂ and ZnO, 2.5 eV. Three changes of channel on silica were 0.95 eV off, against 0.57. Six conduction edges by internal photoemission were from 0.4 eV too low to 1.4 eV too high. These figures are from before hydrogen was tethered to the anions in the melt. The channel's gap, which the barrier for electrons subtracts, is unchecked, as are the density, the permittivity and the bonds.", "properties": {}}, "known_limit": "Where our DFT code holds a lanthanide's 4f shell in the core, it uses pslibrary's PAW files with an added f projector. That projector was set by agreement with VASP, so a repeat in VASP isn't wholly independent.", "caveats": ["The barriers rest on the dipoles of the film's faces, which the potential and the assumed amount of hydrogen set, and the standard errors leave that out. The potential feels no long-range field, and nothing keeps a film unpolarised. So a stack's barriers are for the film's middle, between faces whose own can differ by 2 eV. An insulator that is grown on a sheet may meet it quite differently, and its screening of the sheet's gap isn't included.", "A stack has a gap if r²SCAN gives it over 0.3 eV at its one k-point. The others are averaged in, and the mean is unsound if they are the majority.", "The learned potential treated Nd as La. DFT has Nd with its 4f shell in the core, so the edges leave out any 4f levels.", "By our own rule, a cell is partly crystallised if its cations' strongest Bragg peak is over half a perfect crystal's. Glassy ones have 0.15 to 0.4 of it, and some lie between.", "The hybrid's gaps of these glasses can miss those of real films by about 2 eV either way. Silica's is 9.9 eV against a measured 8.9 (Afanas'ev and Stesmans, 2000).", "The quick quench leaves defects in some films, such as molecules of water, or silicon with under four anions."], "percent_of_stacks_with_a_gap": 100.0, "channel_gap_ev": 1.763, "values": {"electron_barrier_ev": 0.267, "hole_barrier_ev": 2.991, "insulator_gap_ev": 5.021, "density_g_cm3": 5.314, "optical_permittivity": 3.449}, "standard_errors_of_sampling": {"electron_barrier_ev": 0.068, "hole_barrier_ev": 0.099, "insulator_gap_ev": 0.092, "density_g_cm3": 0.055, "optical_permittivity": 0.03}, "standard_deviation_between_stacks_ev": 0.251, "with_the_glass_edges_from": {"r2scan": {"electron_barrier_ev": -0.444, "hole_barrier_ev": 1.661}, "hse06": {"electron_barrier_ev": -0.098, "hole_barrier_ev": 2.402}, "dielectric_dependent_pbe0_at_rest": {"electron_barrier_ev": 0.368, "hole_barrier_ev": 3.028}}, "partly_crystallised_but_counted_with_the_rest": {"stacks": "0 of 16", "cells_of_the_glass": "0 of 6"}, "estimate_for_four_sheets": {"how": "No such stack was calculated. Four free sheets' edges are placed by the potentials at their outermost sheet's atoms, in the monolayer's line-up. They are from a 6×6 k-mesh, which can widen the gap by about 0.1 eV.", "electron_barrier_ev": 0.383, "hole_barrier_ev": 3.048, "channel_gap_ev": 1.59}, "definitions": "The barrier for holes is the channel's valence edge less the insulator's, and that for electrons is the insulator's conduction edge less the channel's. By our own rule, the glass's valence edge passes over one filled level for every 20 anions, which in oxides usually puts it 0.2 to 0.7 eV under the highest, and with nitrogen can put it further. Its conduction edge passes over up to as many empty levels that are spread over fewer than ten atoms.", "run_times": ["r²SCAN and HSE06 on the channel in our DFT code, 2 runs (3 to 12 atoms): 24 to 45 s each on 16 vCPUs (AMD EPYC, Intel Xeon).", "melt, quench and vibrations of the glass with PET-MAD, 6 runs (115 atoms): 2,088 to 3,039 s each on 4 vCPUs (AMD EPYC).", "r²SCAN relaxation of the glass in our DFT code, 6 runs (115 atoms): 258 to 354 s each on 16 vCPUs (AMD EPYC, Intel Xeon).", "levels of the glass in our DFT code, once with HSE06 and twice with dielectric-dependent PBE0, 6 runs (115 atoms): 352 to 759 s each on 16 vCPUs (AMD EPYC, Intel Xeon).", "melt and quench of the film with PET-MAD, 16 runs (147 atoms): 2,520 to 6,154 s each on 4 vCPUs (AMD EPYC).", "relaxation of the sheet on the film with PET-MAD and D3, 16 runs (183 atoms): 361 to 1,221 s each on 4 vCPUs (AMD EPYC, Intel Xeon).", "r²SCAN+rVV10 relaxation of the stack in our DFT code, 16 runs (183 atoms): 110 to 322 s each on 16 vCPUs (AMD EPYC, Intel Xeon)."]}